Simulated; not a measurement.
{"formula": "Zr2MnRu5B2", "space_group": "P4/mbm", "property": "Mössbauer parameters", "of": {"nucleus": "99Ru"}, "method": {"name": "r²SCAN", "program": "dft", "known_error": "In our tests its isomer shifts missed 11 measured ones by 0.06 mm/s on average, of a range of 1.9."}, "notes": ["The parameters are for atoms at rest. Velocities are for the γ ray of 89.4 keV. The coupling is eQVzz, for the excited level's tabulated quadrupole moment Q of +231 mb (Stone, IAEA, INDC(NDS)-0833, 2021). A site's number counts its element's sites in the structure's order.", "The hyperfine field rests on the calculated magnetic order, leaves out its orbital and dipolar parts, which can be as large, and isn't given as a value. In our tests on two oxides, with parallel spins, it was 0.9 and 2.9 times the measured one.", "The isomer shift is against Ru metal, from the density at the nucleus by a straight line that is fitted to the measured shifts of 11 sites. Four of those are complex ions, which we calculated in salts of our own choice. We haven't compared this nucleus's calculated couplings with measured ones.", "The gradients are those of the magnetic state, whose order, uneven filling of the orbitals or slight distortion can give a site a gradient or an asymmetry that the structure's symmetry forbids.", "The remaining notes are on the crystal's structure and ground state.", "A non-collinear magnetic order, of which none was calculated, may be lower.", "r²SCAN can give a metal moments that are too large, or that the real one lacks, and can choose the wrong order."], "caution": "The crystal's structure or ground state is in some doubt; see the notes after the results.", "values": {"sites": {"Ru1": {"isomer_shift_mm_per_s": -0.09, "quadrupole_coupling_mm_per_s": -0.63, "Vzz_1e21_V_per_m2": -8.11, "asymmetry": 0.19, "Vzz_axis": "at right angles to c", "contact_hyperfine_field_T": null}, "Ru2": {"isomer_shift_mm_per_s": -0.15, "quadrupole_coupling_mm_per_s": -0.16, "Vzz_1e21_V_per_m2": -2.1, "asymmetry": 0.62, "Vzz_axis": "at right angles to c", "contact_hyperfine_field_T": null}}, "mean_isomer_shift_mm_per_s": -0.14}, "structure": {"cell": {"a": 9.307, "c": 3.07}, "sites": [["Zr", "4g", 0.176, 0.676, 0], ["Mn", "2a", 0, 0, 0], ["Ru", "2c", 0, 0.5, 0.5], ["Ru", "8j", 0.0711, 0.2149, 0.5], ["B", "4g", 0.3763, 0.8763, 0]], "relaxed_in": "r²SCAN", "starting_structure": "a guess, made by putting other elements into another crystal's structure, and relaxing or resizing it with learned potentials"}, "ground_state": {"method": "r²SCAN", "program": "dft", "energy_above_hull_meV_per_atom": 0, "magnetic_order": "ferromagnetic", "kind_of_order_is_decided_in_this_method": false}, "notes_on_the_results": {"notes": ["At Ru1 the calculation gives a contact hyperfine field of +1.1 T, counted as positive along the crystal's net spin moment.", "At Ru2 the calculation gives a contact hyperfine field of −6.6 T, counted as positive along the crystal's net spin moment.", "By Löwdin's projections, Ru1's d orbitals hold 7.26 electrons, and dxy + dx²−y² − (dxz + dyz)/2 − dz² is +0.16, with z along the axis of Vzz; Ru2's d orbitals hold 7.33 electrons, and dxy + dx²−y² − (dxz + dyz)/2 − dz² is +0.08, with z along the axis of Vzz. These counts move charge from anions to cations, so they compare only between sites with like neighbours, and to about 0.03 electron. A positive imbalance makes Vzz more positive, but uneven p orbitals, which aren't counted, often outweigh it.", "The remaining notes are on the crystal's structure and ground state.", "The magnetic order is undecided, since the lowest states are too close to rank with confidence."]}, "run_times": {"this_property": ["r²SCAN single point with electric field gradients, 2 runs (20 atoms, spin-polarised): 52 s (324 k-points) and 71 s (700 k-points) on 16 vCPUs (AMD EPYC).", "r²SCAN single point (20 atoms, 400 k-points, spin-polarised): 55 s on 16 vCPUs (AMD EPYC).", "Together these used 47 vCPU-minutes."]}}